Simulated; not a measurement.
{"film": "Al3Sc", "face": "Al₃Sc(111)", "precursor": "Sc(Me-amd)3", "co_reactants": ["AlH(CH3)2"], "abbreviations": {"HMe-amd": "N,N'-dimethylacetamidine, C4H10N2", "Me-amd": "N,N'-dimethylacetamidinate, C4H9N2"}, "about": "A calculated cycle of thermal atomic layer deposition (ALD), in growth on one face of the film itself, so it says nothing of nucleation on another material. Its values are calculated, and use a measurement only where they say so. The precursor and the process may never have been tried, and volatility wasn't calculated. * marks an adsorbed species, (g) a gas and (s) a solid. Formulas show which atoms are joined, and no multiple bonds.", "caveat": "In rev-vdW-DF2's tests of this slab with Cl, CO and an adatom, a finer k-mesh than the energies' moved an energy of adsorption by up to 0.03 eV (2.3%), a wider cell (where the site was the same) by 0.04 eV (2.8%), and more held layers by 0.11 eV (7.6%), where the percentages are of those energies' mean size.", "series": ["Thermal ALD on Al₃Sc(111) with AlH(CH3)2, in which the metal's precursor changes", "Thermal ALD on Al₃Sc(111) from Sc(Me-amd)3, in which the co-reactant changes", "Thermal ALD from Sc(Me-amd)3 and AlH(CH3)2, in which the film or its face changes"], "conditions": "Sc(Me-amd)3 at 10 Pa for 2 s, then AlH(CH3)2 at 100 Pa for 10 s, each followed by 5 s in vacuum. Single AlH(CH3)2 units are in equilibrium with larger molecules, which are taken to land as such units with no barrier.", "method": {"slab": "The slab was cut from the crystal at rev-vdW-DF2's lattice (a = 4.094 Å), and is 7.3 Å thick, with its lowest 50% of atoms held and Al and Sc outermost. In rev-vdW-DF2 it had the lowest surface energy of 9 endings of 5 low-index faces that aren't polar, each in its smallest cell, at chemical potentials midway between those of the film's equilibria with its two neighbouring solids.", "dft": "Plane-wave PAW DFT in our DFT code. Each adsorbed fragment and each step was calculated alone on a slab about 11 to 14 Å wide. Learned potentials proposed poses and paths, and rev-vdW-DF2 gave the structures and the adsorbates' harmonic vibrations. r²SCAN+rVV10, optB88-vdW and RPBE are single points on those. optB88-vdW is close kin to rev-vdW-DF2, so their agreement shows little. RPBE has no dispersion, and can leave a molecule unbound on those structures, which acts as a false barrier to its landing, so its kinetics means little for bulky precursors.", "network": "The steps were listed by rule: the loss of each ligand, the scissions of small fragments, chosen transfers of H and of ligands, and the ways to volatile products. A step outside that list may be faster. A metal complex or silane that any of our cycles doses is taken only in the pose in which it lands, even where a step makes it on the face. Some have a form that is lower by 0.2 to about 2 eV, so such a step can be far too slow. A larger ligand breaks down only by the one or two routes that a rough search with the learned potential PET-MAD found easiest, and takes H in one order. That choice matters: for one Ru precursor, adding other cycles' carbon fragments cut the growth 7 to 600 times, and the precursor's own deposition thousands of times. The co-reactant by itself runs on all this cycle's steps, which depend on the precursor's ligands, so its own deposit, and whether growth counts as self-limited, can differ greatly between cycles on one face.", "rates": "Harmonic transition-state theory, on the adsorbates' own modes less a saddle's lowest, with those under 50 cm⁻¹ raised to that, and ideal gases with their full entropy. There's no tunnelling, and equivalent paths count once. Diffusion and a molecule's landing in its adsorbed state are assumed to have no barrier. An atom joins or leaves a solid, with no barrier, as a bare adatom. On a flat face a lone one usually lies well above the solid, so the last ligand may leave more easily at a real step or island. A metal atom can also do so with one of the face's O, as at a kink, and in a further run with one halogen. Either can give etching, which may or may not be real. Where DFT's layers of a compound film's own elements, or of Al or Zn, gather into islands, atoms also pass straight between those and the solids, which can speed etching as well as growth, though a step's values are a lone adatom's. Other atoms first have to leave theirs.", "simulation": "Our own mean-field rate equations, with 15 sites a nm² and nothing fitted to measurements, ran from the clean face for up to 100 cycles. Residues can go on building up for thousands, so even a growth that isn't marked as still changing may later fall, or stop. By-products never return, one with a metal, Si or B but no C or H leaves no faster than its vapour pressure in that functional allows (where it isn't also a reactant, and the calculated solids and 100 Pa of O2 can make it up; RPBE's is often many powers of ten above the others', and can give false etching), and the face keeps its structure. In a cycle, residues stay on top and block the face, and a solid that their chemical potentials favour is only noted. The precursor was also run by itself, on the steps that all its cycles on this face share, and once more with its metal's carbides, nitrides, oxides and phosphides free to grow and one atomic layer of the film within reach. Any carbon of its own can also become graphite, with no barrier, in a third such run, and in no other. In those three its own O, and its N except on a nitride, are crowded as its other fragments are. No other solid has a surface of its own, so the model can miss the growth of an oxide that ends a real window. The cycles ended sooner only where they repeated exactly, or were very slow to integrate. Any others are marked as still changing if their deposit varied by over 5% plus 0.005 atoms a nm² in the last 30, unless they swing. A swing's mean can depend on the time steps. The metal and each calculated compound of the film's two elements can grow, with no barrier to nucleation or to mixing, though a bare metal atom reaches a compound only through its pure solid, and one atomic layer of the earlier film can react in each cycle, or in the whole of a reactant's run by itself. Many windows rest on that depth. Bare foreign adatoms that are under 1e-20 a site name no solid, unless the face also holds islands of them, or bare carbon chains.", "crowding": "A fragment's binding weakens as in DFT's layers of it, or of one with the same two or more atoms other than H, and steeply beyond the densest, which a small cell can make too sharp for a large ligand. Any other, and NH3, is raised by the layer's spreading pressure times its van der Waals footprint, and if it's volatile by at most its binding. Any attraction in DFT's layers is left out, unless single atoms gather into islands. A gas with a calculated vapour pressure counts as volatile above 1e-4 Pa, a sharp switch that can itself start or stop the growth. Only this cycle's own layers lend their curves, so another cycle on this face may crowd the same fragment differently. A molecule that may lie on top of the layer takes almost no room, so one that evaporates slowly can pile up past a layer. A metal complex's saddle is raised as its reactants are, and any other by the mean of its two sides. There are no hydrogen bonds between unlike species, so NH3 and H2O are hindered too much. In 5678 of our rev-vdW-DF2 calculations of a fragment or a saddle in a layer of another, made after this rule was chosen, the mean rise was 0.52 eV, and 0.80 eV by this rule, whose mean error was 0.50 eV (77% of the rises' mean size). 40% of those layers were of O, CO, Cl or F, and 75% on pure metals. A full layer can jam, since a step's products need their whole size in it, which can give a false lack of growth. Growth can be very sensitive to those sizes: making one residue 7% smaller cut one cycle's a hundredfold, and giving fragments that differ only in H their own sizes, in place of one, moved some onsets by over 200 K, in several functionals alike. The model also assumes that H crowds only H, that bare metal atoms crowd only each other, that a co-reactant's own O, N, halogen, Si, B, Al or Zn species crowd only each other (but for O beside a halide or oxide precursor), and that all the rest crowd each other. In DFT's layers those groups do crowd each other. The assumption stands in for a real layer's defects and for reactions on top of it, so the groups' amounts can add up to more than a real face holds. One further run has a single group. Where a layer was calculated in two cells, and its lone fragment binds more strongly in the wider one than in the narrower, that gain is left out, as is any smaller repulsion."}, "checks_against_measurements": ["This model missed our pass mark against published processes (70% of each outcome right, and temperatures within 50 K, better than guessing their median and 75% in order). So did an earlier version, whose cases guided its changes. It ran at its own doses, on flat faces, and is fitted to no case, but wasn't built blind to any. Growth counted, self-limited or not, at any temperature that the paper tried, unless one foreign solid stayed favoured. The figures are rev-vdW-DF2's. Its new cases are too few for a pass. Of 6 processes that grew the metal, it grew it in 3, but all of those are just old cases with one more dose. In 6 that grew an oxide or a nitride, it grew no metal, but nothing else either. For 7 precursors, its temperatures of decomposition were a mean 219 K from the published ones (42% of the absolute temperature; +162 K with its sign), or 120 K (23%; +40 K) if their carbon can become graphite, against 85 K for guessing their median. Many of the published ones are only upper bounds, and one is disputed. On the old cases, which are no test of the changes, it grew the metal in 19 of the 24 that did (RPBE in 4, and rev-vdW-DF2 in 2 if every adsorbate crowds every other), and wrongly in 3 of the 11 that didn't. It was off by 78 K (16%; +58 K) in 18 lowest reported temperatures of growth, against 47 K for guessing, and by 267 K (50%; +255 K) in 8 of decomposition, or 126 K (24%; +37 K) with graphite, against 86 K. Temperatures outside 50 to 650 °C count as those ends, and without graphite 9 of the 15 precursors didn't decompose below 650 °C. Most of the processes that grew the metal burn the ligands of Ru, Rh or Ir, and none confirms the model's growth from a chloride, or of a silicide or an aluminide.", "Against the tabulated enthalpies of 26 whole reactions of 12 precursors (halides, carbonyls and RuO₄), for each molecule of precursor, the mean absolute error was 1.57 eV (47% of the mean size) in rev-vdW-DF2, 1.59 (47%) in r²SCAN+rVV10, 1.94 (57%) in optB88-vdW and 1.76 (52%) in RPBE. Every one was too far uphill in every method, so the methods' spread doesn't show this error. VASP repeated three of them in all but RPBE, and was a further 0.05 to 0.36 eV uphill (2% to 13% of the error). In rev-vdW-DF2, 93 differences between them of over 0.3 eV (5.1 on average) were 15% off, and 95% had the right sign. So rev-vdW-DF2 missed our pass mark (0.5 eV and 15%). For 3 that burn two precursors' ligands, the mean absolute error was 5.53 eV (8.9% of the mean size) in rev-vdW-DF2, 4.46 (7.1%) in r²SCAN+rVV10, 5.67 (9.1%) in optB88-vdW and 4.88 (7.8%) in RPBE. So rev-vdW-DF2 missed our pass mark (the same).", "Against 15 barriers of small molecules on Ru, Rh, Ir and NiAl, derived from measurements (three are those of functionals that match molecular beams, one of them RPBE), the mean absolute error was 0.41 eV (46% of the mean size) in rev-vdW-DF2, 0.50 (55%) in r²SCAN+rVV10, 0.35 (39%) in optB88-vdW and 0.16 (18%) in RPBE. On average rev-vdW-DF2 put the 7 from the gas 0.56 eV (77%) too low, the 5 splittings on the surface 0.29 eV (31%) too low and the 3 recombinations 0.28 eV (22%) too high. In rev-vdW-DF2, 29 differences between them of over 0.2 eV (0.87 on average) were 58% off, and 86% had the right sign. So rev-vdW-DF2 missed our pass mark (0.2 eV and 25%, with differences under 50% off and 85% right in sign). RPBE met it. Trends between faces are barely tested. No measured case had a halogen, a precursor or a large ligand, or was on Mo or a silicide.", "Against 9 binding energies of H, O and small molecules on Ru, Rh and Ir, derived from measurements, the mean absolute error was 0.33 eV (29% of the mean size) in rev-vdW-DF2, 0.49 (43%) in r²SCAN+rVV10, 0.33 (29%) in optB88-vdW and 0.29 (25%) in RPBE. In rev-vdW-DF2, all of them were too strong. RPBE's error is mostly that of NH₃ and two alkanes, which it binds too weakly or not at all. In rev-vdW-DF2, 7 differences between them of over 0.2 eV (0.61 on average) were 25% off, and 100% had the right sign. So rev-vdW-DF2 missed our pass mark (0.2 eV and 25%, with differences under 50% off and 85% right in sign). Trends between faces are barely tested. No measured case had a halogen, a precursor or a large ligand, or was on Mo or a compound."], "this_network": {"fragments": 62, "steps": {"with a saddle": 98, "with no saddle on their lowest proposed path": 3}, "layers": 15}, "how_steps_are_given": "Each functional's list is the reaction energy and the barrier (electronic, in eV), and log10 of the rate constant per second at 200, 300 and 400 °C. All are for the bare face, and count from reactants that lie apart, so crowding changes them. A rate is the constant times each reactant's coverage, and a landing's is for one site at its dose's pressure. The bonds and the prefactor are rev-vdW-DF2's, and the prefactor goes with the electronic barrier at 300 °C. The lists of fastest steps rank only scissions, chosen transfers and desorption, and not additions or most other reverse steps, which may be faster.", "cycle": {"simulation": "rev-vdW-DF2's at 400 °C", "outcome": "the cycles deposit an excess of the co-reactant's metal, with solid C favoured; the co-reactant by itself, from the clean face, goes on depositing its own metal", "route": "A closed route for one unit of film, which doesn't run at any useful rate. It's pieced together from the commonest steps in any of that simulation's cycles, with a preference for taking up a co-reactant and for ordinary by-products.", "net": {"reaction": "Sc(Me-amd)3(g) + 3/2 [AlH(CH3)2]2(g) → Al3Sc(s) + 3 CH3CHNCH3(g) + 3/2 C2H4(g) + 3 HCN(g) + 3 H2(g) + 3 CH4(g)", "electronic energy, and free energy at 200, 300 and 400 °C with each gas at 1 bar, in eV": {"rev-vdW-DF2": [8.62, 0.91, -0.52, -1.93], "r²SCAN+rVV10": [9.6, 1.88, 0.45, -0.96], "optB88-vdW": [9.1, 1.38, -0.05, -1.46], "RPBE": [6.56, -1.15, -2.58, -3.99]}, "agreement": "The functionals disagree on the sign at 300 °C, where they differ by up to 3.03 eV, or 337% of its mean size.", "by_other_methods": {"about": "Enthalpy at 298 K, partly from measurement. The gases and the solid's free atoms are in each method, in Gaussians, with rev-vdW-DF2's vibrations. The atoms condense by their elements' measured enthalpies of sublimation (CRC Handbook, 2000), and a compound forms from its elements in rev-vdW-DF2. It has no spin–orbit coupling, whose lowering of a heavy atom would put deposition further downhill. No rate or simulation uses it. Against the tabulated enthalpies of 12 reductions of gaseous halides and oxides by H₂, the mean absolute error was 0.46 eV (20% of the mean size) in ωB97M-V, 0.55 (23%) in ωB97M(2) and 0.35 (15%) in CCSD(T). So ωB97M-V missed our pass mark (0.5 eV and 15%). On the 26 reactions by which the slabs' methods were checked, the mean absolute error was 0.72 eV (21% of the mean size) in ωB97M-V, 0.85 (25%) in ωB97M(2) and 0.32 (9.4%) in CCSD(T). On the 3 that burn ligands, the mean absolute error was 1.68 eV (2.7% of the mean size) in ωB97M-V, 1.68 (2.7%) in ωB97M(2) and 0.32 (2.1%) in CCSD(T) (on the 1 that gave a value). No scored case had Rh or Ir.", "enthalpy_at_25_°C_eV": {"ωB97M-V": 8.04, "ωB97M(2)": 7.8}}}, "doses": [{"dose": "Sc(Me-amd)3", "sum": "Sc(Me-amd)3(g) + 3 Al* → Al3Sc(s) + 3 CH3CHNCH3(g) + 3 H2(g) + 3/2 C2* + 3 N*", "steps": [{"step": "Sc(Me-amd)3(g) → Sc(Me-amd)3*", "rev-vdW-DF2": [-2.61, 0.0, 3.7, 3.6, 3.6], "r²SCAN+rVV10": [-2.73, 0.0, 3.7, 3.6, 3.6], "optB88-vdW": [-2.78, 0.0, 3.7, 3.6, 3.6], "RPBE": [0.24, 0.24, -9.2, -8.5, -8.0]}, {"step": "Sc(Me-amd)3* → Sc(Me-amd)2* + Me-amd*", "rev-vdW-DF2": [-0.33, 0.18, 10.2, 10.6, 10.8], "r²SCAN+rVV10": [-0.36, 0.21, 9.9, 10.3, 10.6], "optB88-vdW": [-0.28, 0.17, 10.3, 10.6, 10.8], "RPBE": [-0.38, 0.14, 10.6, 10.9, 11.1], "bonds_at_the_saddle": "Sc–N 2.79 Å", "log10_prefactor": 12.1}, {"step": "Sc(Me-amd)2* → Sc(CH3NC(CH3)NCH2)(Me-amd)* + H*", "rev-vdW-DF2": [-0.01, 0.93, 5.0, 6.4, 7.4], "r²SCAN+rVV10": [-0.04, 1.0, 4.2, 5.7, 6.8], "optB88-vdW": [0.01, 0.98, 4.3, 5.9, 6.9], "RPBE": [0.13, 1.08, 3.3, 5.0, 6.2], "bonds_at_the_saddle": "C–H 1.79 Å", "log10_prefactor": 14.5}, {"step": "Sc(CH3NC(CH3)NCH2)(Me-amd)* → Sc(Me-amd)* + CH3NC(CH3)NCH2*", "rev-vdW-DF2": [0.49, 0.91, 1.3, 2.9, 4.1], "r²SCAN+rVV10": [0.42, 0.91, 1.2, 2.9, 4.1], "optB88-vdW": [0.55, 0.92, 1.1, 2.8, 4.0], "RPBE": [0.59, 1.4, -3.9, -1.4, 0.4], "bonds_at_the_saddle": "Sc–N 3.19 Å", "log10_prefactor": 10.9}, {"step": "Sc(Me-amd)* → Sc(CH3NC(CH3)NCH2)* + H*", "rev-vdW-DF2": [0.07, 0.98, 3.4, 4.9, 6.0], "r²SCAN+rVV10": [0.07, 1.09, 2.2, 3.9, 5.2], "optB88-vdW": [0.08, 1.01, 3.1, 4.7, 5.8], "RPBE": [0.46, 1.22, 0.9, 2.8, 4.2], "bonds_at_the_saddle": "C–H 1.81 Å", "log10_prefactor": 13.5}, {"step": "Sc(CH3NC(CH3)NCH2)* → Sc* + CH3NC(CH3)NCH2*", "note": "Its lowest proposed path had no saddle. Any further barrier is the height of a pose on that path over the lowest one.", "rev-vdW-DF2": [0.83, 1.09, 0.9, 3.0, 4.4], "r²SCAN+rVV10": [0.89, 1.22, -0.5, 1.8, 3.5], "optB88-vdW": [0.84, 1.09, 0.9, 2.9, 4.4], "RPBE": [1.03, 1.3, -1.4, 1.1, 2.8], "log10_prefactor": 12.5}, {"step": "CH3NC(CH3)NCH2* → CH3CNCH3* + CH2N*", "times": "2", "rev-vdW-DF2": [-0.19, 0.81, 4.0, 5.4, 6.4], "r²SCAN+rVV10": [-0.13, 0.91, 3.0, 4.6, 5.7], "optB88-vdW": [-0.28, 0.73, 4.9, 6.1, 7.0], "RPBE": [-0.06, 1.08, 1.2, 3.1, 4.4], "bonds_at_the_saddle": "N–C 1.89 Å", "log10_prefactor": 12.5}, {"step": "Me-amd* → CH3CNCH3* + CH3N*", "rev-vdW-DF2": [-0.94, 0.32, 9.5, 10.0, 10.4], "r²SCAN+rVV10": [-1.03, 0.29, 9.8, 10.3, 10.7], "optB88-vdW": [-0.98, 0.33, 9.4, 9.9, 10.4], "RPBE": [-1.03, 0.35, 9.2, 9.8, 10.2], "bonds_at_the_saddle": "N–C 1.80 Å", "log10_prefactor": 12.9}, {"step": "CH3N* → CH2N* + H*", "rev-vdW-DF2": [0.66, 0.95, 4.4, 5.9, 7.0], "r²SCAN+rVV10": [0.74, 1.02, 3.7, 5.3, 6.4], "optB88-vdW": [0.65, 0.98, 4.1, 5.6, 6.7], "RPBE": [0.72, 1.02, 3.6, 5.3, 6.4], "bonds_at_the_saddle": "C–H 1.79 Å", "log10_prefactor": 14.2}, {"step": "CH2N* → HCN* + H*", "times": "3", "rev-vdW-DF2": [0.25, 1.0, 3.6, 5.1, 6.3], "r²SCAN+rVV10": [0.11, 1.0, 3.5, 5.1, 6.2], "optB88-vdW": [0.2, 1.02, 3.3, 4.9, 6.1], "RPBE": [0.44, 1.08, 2.7, 4.5, 5.7], "bonds_at_the_saddle": "C–H 1.59 Å", "log10_prefactor": 13.9}, {"step": "HCN* → CH* + N*", "times": "3", "rev-vdW-DF2": [-0.53, 0.59, 7.3, 8.4, 9.1], "r²SCAN+rVV10": [-0.58, 0.62, 7.1, 8.2, 9.0], "optB88-vdW": [-0.65, 0.53, 8.0, 9.0, 9.6], "RPBE": [-0.47, 0.72, 6.0, 7.3, 8.2], "bonds_at_the_saddle": "C–N 2.14 Å", "log10_prefactor": 13.6}, {"step": "2 CH* → C2H2*", "times": "3/2", "rev-vdW-DF2": [-0.45, 0.61, 6.1, 7.3, 8.1], "r²SCAN+rVV10": [-0.24, 0.81, 3.9, 5.5, 6.5], "optB88-vdW": [-0.34, 0.67, 5.4, 6.7, 7.6], "RPBE": [-0.64, 0.54, 6.8, 7.9, 8.6], "bonds_at_the_saddle": "C–C 2.39 Å", "log10_prefactor": 12.6}, {"step": "C2H2* → CHC* + H*", "times": "3/2", "rev-vdW-DF2": [0.38, 1.45, -0.4, 2.0, 3.7], "r²SCAN+rVV10": [0.25, 1.52, -1.2, 1.4, 3.2], "optB88-vdW": [0.35, 1.47, -0.7, 1.8, 3.5], "RPBE": [0.59, 1.52, -1.3, 1.3, 3.1], "bonds_at_the_saddle": "C–H 1.57 Å", "log10_prefactor": 14.7}, {"step": "CHC* → C2* + H*", "times": "3/2", "rev-vdW-DF2": [-0.21, 0.88, 5.0, 6.4, 7.5], "r²SCAN+rVV10": [-0.19, 1.01, 3.7, 5.4, 6.5], "optB88-vdW": [-0.26, 0.89, 4.9, 6.4, 7.4], "RPBE": [-0.07, 0.99, 3.9, 5.5, 6.7], "bonds_at_the_saddle": "C–H 1.58 Å", "log10_prefactor": 14.2}, {"step": "CH3CNCH3* + H* → CH3CHNCH3*", "times": "3", "rev-vdW-DF2": [0.04, 0.54, 7.0, 8.1, 8.8], "r²SCAN+rVV10": [0.05, 0.59, 6.5, 7.6, 8.4], "optB88-vdW": [0.05, 0.57, 6.7, 7.8, 8.5], "RPBE": [0.03, 0.56, 6.8, 7.9, 8.6], "bonds_at_the_saddle": "C–H 1.59 Å", "log10_prefactor": 12.8}, {"step": "CH3CHNCH3* → CH3CHNCH3(g)", "times": "3", "rev-vdW-DF2": [1.78, 1.78, -0.1, 3.0, 5.2], "r²SCAN+rVV10": [1.93, 1.93, -1.8, 1.7, 4.1], "optB88-vdW": [1.82, 1.82, -0.6, 2.7, 4.9], "RPBE": [0.61, 0.61, 12.3, 13.1, 13.1], "log10_prefactor": 18.7}, {"step": "2 H* → H2*", "times": "3", "note": "Its top is the highest of several saddles.", "rev-vdW-DF2": [0.59, 1.05, 2.3, 4.3, 5.6], "r²SCAN+rVV10": [0.71, 1.14, 1.3, 3.5, 4.9], "optB88-vdW": [0.6, 1.1, 1.8, 3.8, 5.2], "RPBE": [0.52, 1.03, 2.5, 4.4, 5.8], "bonds_at_the_saddle": "H–H 1.01 Å", "log10_prefactor": 13.5}, {"step": "H2* → H2(g)", "times": "3", "rev-vdW-DF2": [0.28, 0.28, 11.8, 12.1, 12.3], "r²SCAN+rVV10": [0.3, 0.3, 11.5, 11.9, 12.2], "optB88-vdW": [0.27, 0.27, 11.9, 12.2, 12.4], "RPBE": [0.09, 0.09, 13.0, 13.1, 13.1], "log10_prefactor": 14.6}, {"step": "Sc* → Sc(s)", "reaction_energy_eV": {"rev-vdW-DF2": -0.43, "r²SCAN+rVV10": -0.4, "optB88-vdW": -0.45, "RPBE": -0.41}}, {"step": "1/2 Sc(s) + Al* → 1/2 ScAl2(s)", "times": "2", "reaction_energy_eV": {"rev-vdW-DF2": -0.8, "r²SCAN+rVV10": -0.86, "optB88-vdW": -0.74, "RPBE": -0.82}}, {"step": "ScAl2(s) + Al* → Al3Sc(s)", "reaction_energy_eV": {"rev-vdW-DF2": -0.48, "r²SCAN+rVV10": -0.39, "optB88-vdW": -0.41, "RPBE": -0.42}}]}, {"dose": "AlH(CH3)2", "sum": "3/2 [AlH(CH3)2]2(g) + 3/2 C2* + 3 N* → 3 Al* + 3/2 C2H4(g) + 3 HCN(g) + 3 CH4(g)", "steps": [{"step": "[AlH(CH3)2]2(g) → 2 AlH(CH3)2*", "times": "3/2", "rev-vdW-DF2": [-1.7, 0.0, 4.8, 4.4, 2.9], "r²SCAN+rVV10": [-1.87, 0.0, 4.9, 4.8, 4.2], "optB88-vdW": [-1.62, 0.0, 4.8, 4.5, 3.1], "RPBE": [-0.42, 0.0, 4.7, 2.9, 0.8]}, {"step": "AlH(CH3)2* → AlH(CH3)* + CH3*", "times": "3", "rev-vdW-DF2": [-0.2, 0.45, 7.7, 8.6, 9.2], "r²SCAN+rVV10": [-0.18, 0.53, 6.8, 7.9, 8.6], "optB88-vdW": [-0.2, 0.42, 8.0, 8.8, 9.4], "RPBE": [-0.15, 0.44, 7.8, 8.7, 9.3], "bonds_at_the_saddle": "Al–C 2.63 Å", "log10_prefactor": 12.5}, {"step": "AlH(CH3)* → Al(CH3)* + H*", "times": "3", "note": "Its lowest proposed path had no saddle. Any further barrier is the height of a pose on that path over the lowest one.", "rev-vdW-DF2": [-0.04, 0.4, 9.5, 10.2, 10.8], "r²SCAN+rVV10": [-0.17, 0.31, 10.4, 11.0, 11.4], "optB88-vdW": [-0.02, 0.42, 9.2, 10.0, 10.6], "RPBE": [-0.08, 0.37, 9.7, 10.4, 10.9], "log10_prefactor": 13.7}, {"step": "Al(CH3)* → Al* + CH3*", "times": "3", "rev-vdW-DF2": [0.27, 1.21, 1.0, 3.1, 4.7], "r²SCAN+rVV10": [0.29, 1.36, -0.7, 1.8, 3.5], "optB88-vdW": [0.29, 1.19, 1.2, 3.3, 4.8], "RPBE": [0.53, 1.39, -0.9, 1.6, 3.3], "bonds_at_the_saddle": "Al–C 3.01 Å", "log10_prefactor": 13.8}, {"step": "CH3* → CH2* + H*", "times": "3", "rev-vdW-DF2": [-0.32, 0.99, 3.8, 5.4, 6.5], "r²SCAN+rVV10": [-0.38, 1.02, 3.5, 5.1, 6.3], "optB88-vdW": [-0.34, 1.04, 3.2, 4.9, 6.1], "RPBE": [-0.17, 1.11, 2.5, 4.3, 5.6], "bonds_at_the_saddle": "C–H 1.59 Å", "log10_prefactor": 14.1}, {"step": "CH2* → CH* + H*", "times": "3", "rev-vdW-DF2": [0.47, 1.29, 1.1, 3.2, 4.7], "r²SCAN+rVV10": [0.41, 1.38, 0.0, 2.3, 4.0], "optB88-vdW": [0.41, 1.29, 1.0, 3.2, 4.7], "RPBE": [0.58, 1.33, 0.6, 2.8, 4.4], "bonds_at_the_saddle": "C–H 1.71 Å", "log10_prefactor": 14.5}, {"step": "C2* + H* → CHC*", "times": "3/2", "rev-vdW-DF2": [0.21, 1.09, 1.6, 3.6, 5.0], "r²SCAN+rVV10": [0.19, 1.19, 0.6, 2.8, 4.3], "optB88-vdW": [0.26, 1.14, 1.1, 3.2, 4.7], "RPBE": [0.07, 1.06, 1.9, 3.9, 5.3], "bonds_at_the_saddle": "C–H 1.58 Å", "log10_prefactor": 13.2}, {"step": "CHC* + H* → C2H2*", "times": "3/2", "rev-vdW-DF2": [-0.38, 1.07, 2.3, 4.2, 5.6], "r²SCAN+rVV10": [-0.25, 1.27, 0.1, 2.5, 4.1], "optB88-vdW": [-0.35, 1.12, 1.7, 3.8, 5.2], "RPBE": [-0.59, 0.94, 3.7, 5.4, 6.6], "bonds_at_the_saddle": "C–H 1.57 Å", "log10_prefactor": 13.6}, {"step": "C2H2* + H* → CH2CH*", "times": "3/2", "rev-vdW-DF2": [0.28, 0.72, 5.4, 6.8, 7.7], "r²SCAN+rVV10": [0.3, 0.78, 4.7, 6.2, 7.2], "optB88-vdW": [0.32, 0.78, 4.8, 6.2, 7.3], "RPBE": [0.27, 0.73, 5.3, 6.6, 7.6], "bonds_at_the_saddle": "C–H 1.44 Å", "log10_prefactor": 13.1}, {"step": "CH2CH* + H* → C2H4*", "times": "3/2", "rev-vdW-DF2": [-0.2, 0.81, 4.3, 5.8, 6.9], "r²SCAN+rVV10": [-0.21, 0.88, 3.6, 5.2, 6.4], "optB88-vdW": [-0.18, 0.85, 3.9, 5.5, 6.6], "RPBE": [-0.33, 0.76, 4.8, 6.3, 7.3], "bonds_at_the_saddle": "C–H 1.74 Å", "log10_prefactor": 13.0}, {"step": "C2H4* → C2H4(g)", "times": "3/2", "rev-vdW-DF2": [0.99, 0.99, 6.5, 8.3, 9.5], "r²SCAN+rVV10": [1.14, 1.14, 4.9, 6.9, 8.3], "optB88-vdW": [0.96, 0.96, 6.8, 8.5, 9.7], "RPBE": [0.26, 0.26, 13.0, 13.1, 13.1], "log10_prefactor": 17.0}, {"step": "CH3* + H* → CH4*", "times": "3", "rev-vdW-DF2": [-0.04, 1.33, 0.3, 2.8, 4.5], "r²SCAN+rVV10": [0.02, 1.48, -1.3, 1.5, 3.4], "optB88-vdW": [-0.05, 1.33, 0.3, 2.7, 4.5], "RPBE": [-0.32, 1.24, 1.3, 3.6, 5.2], "bonds_at_the_saddle": "C–H 1.77 Å", "log10_prefactor": 14.5}, {"step": "CH4* → CH4(g)", "times": "3", "rev-vdW-DF2": [0.19, 0.19, 11.5, 11.7, 11.8], "r²SCAN+rVV10": [0.2, 0.2, 11.3, 11.5, 11.7], "optB88-vdW": [0.21, 0.21, 11.3, 11.5, 11.6], "RPBE": [-0.1, 0.0, 13.0, 13.1, 13.1], "log10_prefactor": 13.3}, {"step": "CH* + N* → HCN*", "times": "3", "rev-vdW-DF2": [0.53, 1.12, 1.4, 3.5, 5.0], "r²SCAN+rVV10": [0.58, 1.2, 0.6, 2.9, 4.4], "optB88-vdW": [0.65, 1.18, 0.8, 3.0, 4.6], "RPBE": [0.47, 1.19, 0.7, 2.9, 4.5], "bonds_at_the_saddle": "C–N 2.14 Å", "log10_prefactor": 13.4}, {"step": "HCN* → HCN(g)", "times": "3", "rev-vdW-DF2": [1.74, 1.74, -1.3, 1.8, 4.1], "r²SCAN+rVV10": [1.94, 1.94, -3.4, 0.1, 2.6], "optB88-vdW": [1.8, 1.8, -2.0, 1.3, 3.6], "RPBE": [0.9, 0.9, 7.7, 9.3, 10.4], "log10_prefactor": 17.1}]}]}, "competing_reactions": {"fastest_steps_of_each_reactant_and_ligand": {"Sc(Me-amd)3*": [{"step": "Sc(Me-amd)3* → Sc(Me-amd)2* + Me-amd*", "values": "as above"}, {"step": "Sc(Me-amd)3* → Sc(CH3NC(CH3)NCH2)(Me-amd)2* + H*", "rev-vdW-DF2": [-0.12, 0.92, 5.3, 6.7, 7.7], "r²SCAN+rVV10": [-0.19, 1.01, 4.3, 5.9, 7.0], "optB88-vdW": [-0.1, 0.97, 4.8, 6.3, 7.3], "RPBE": [0.09, 1.17, 2.7, 4.5, 5.8], "bonds_at_the_saddle": "C–H 1.72 Å", "log10_prefactor": 14.8}, {"step": "Sc(Me-amd)3* + H* → Sc(Me-amd)2* + HMe-amd*", "note": "Its top is the highest of several saddles.", "rev-vdW-DF2": [0.2, 1.28, 0.1, 2.4, 4.1], "r²SCAN+rVV10": [0.21, 1.37, -0.9, 1.6, 3.4], "optB88-vdW": [0.32, 1.36, -0.7, 1.8, 3.6], "RPBE": [-0.02, 1.25, 0.4, 2.7, 4.3], "bonds_at_the_saddle": "Sc–N 2.49 Å, N–H 1.25 Å", "log10_prefactor": 13.7}, {"step": "Sc(Me-amd)3* → Sc(Me-amd)3(g)", "rev-vdW-DF2": [2.61, 2.61, -4.5, 0.2, 3.4], "r²SCAN+rVV10": [2.73, 2.73, -5.7, -0.8, 2.6], "optB88-vdW": [2.78, 2.78, -6.3, -1.3, 2.1], "RPBE": [-0.24, 0.0, 13.0, 13.1, 13.1], "log10_prefactor": 23.1}], "AlH(CH3)2*": [{"step": "AlH(CH3)2* → Al(CH3)2* + H*", "rev-vdW-DF2": [-0.3, 0.0, 12.9, 12.8, 12.8], "r²SCAN+rVV10": [-0.33, 0.0, 12.9, 12.8, 12.8], "optB88-vdW": [-0.31, 0.01, 12.8, 12.8, 12.8], "RPBE": [-0.32, 0.0, 12.9, 12.8, 12.8], "bonds_at_the_saddle": "Al–H 2.07 Å", "log10_prefactor": 12.8}, {"step": "AlH(CH3)2* → AlH(CH3)* + CH3*", "values": "as above"}, {"step": "AlH(CH3)2* → AlH(CH3)2(g)", "rev-vdW-DF2": [1.62, 1.62, 0.7, 3.6, 5.6], "r²SCAN+rVV10": [1.81, 1.81, -1.2, 2.0, 4.2], "optB88-vdW": [1.59, 1.59, 1.1, 3.9, 5.8], "RPBE": [0.89, 0.89, 8.6, 10.1, 11.1], "log10_prefactor": 17.9}], "Me-amd*": [{"step": "Me-amd* → CH3CNCH3* + CH3N*", "values": "as above"}, {"step": "Me-amd* → CH3NC(CH3)NCH2* + H*", "rev-vdW-DF2": [-0.08, 1.02, 3.5, 5.1, 6.3], "r²SCAN+rVV10": [-0.15, 1.08, 2.8, 4.6, 5.8], "optB88-vdW": [-0.05, 1.05, 3.2, 4.8, 6.0], "RPBE": [-0.25, 1.16, 2.0, 3.9, 5.2], "bonds_at_the_saddle": "C–H 1.93 Å", "log10_prefactor": 14.1}], "CH3*": [{"step": "CH3* → CH2* + H*", "values": "as above"}, {"step": "CH3* → CH3(g)", "rev-vdW-DF2": [2.17, 2.17, -5.7, -1.9, 0.8], "r²SCAN+rVV10": [2.07, 2.07, -4.6, -1.0, 1.6], "optB88-vdW": [2.15, 2.15, -5.4, -1.6, 1.0], "RPBE": [1.66, 1.66, -0.2, 2.7, 4.6], "log10_prefactor": 17.2}]}, "the_precursor_alone": {"about": "One dose and purge of the precursor on the clean face at 400 °C, in rev-vdW-DF2's simulation.", "gases_given_off_less_taken_up_per_nm2": {"H2(g)": 10, "Sc(Me-amd)3(g)": -0.87, "CH3CHNCH3(g)": 0.34, "HCN(g)": 0.072, "CH3NCCH2(g)": 0.07, "C2H2(g)": 0.026, "C2H4(g)": 0.012}, "left_on_each_nm2": {"N*": 4.7, "C2*": 4.2, "C*": 0.7, "Al*": 0.12}, "one_of_its_routes": "2 Al3Sc(s) + Sc(Me-amd)3(g) → 3 ScAl2(s) + 3 CH3CHNCH3(g) + 3 H2(g) + 3/2 C2* + 3 N*", "steps": [{"step": "Sc(Me-amd)3(g) → Sc(Me-amd)3*", "values": "as above"}, {"step": "Sc(Me-amd)3* → Sc(Me-amd)2* + Me-amd*", "values": "as above"}, {"step": "Sc(Me-amd)2* → Sc(CH3NC(CH3)NCH2)(Me-amd)* + H*", "values": "as above"}, {"step": "Sc(CH3NC(CH3)NCH2)(Me-amd)* → Sc(Me-amd)* + CH3NC(CH3)NCH2*", "values": "as above"}, {"step": "Sc(Me-amd)* → Sc(CH3NC(CH3)NCH2)* + H*", "values": "as above"}, {"step": "Sc(CH3NC(CH3)NCH2)* → Sc* + CH3NC(CH3)NCH2*", "values": "as above"}, {"step": "CH3NC(CH3)NCH2* → CH3CNCH3* + CH2N*", "times": "2", "values": "as above"}, {"step": "Me-amd* → CH3CNCH3* + CH3N*", "values": "as above"}, {"step": "CH3N* → CH2N* + H*", "values": "as above"}, {"step": "CH2N* → HCN* + H*", "times": "3", "values": "as above"}, {"step": "HCN* → CH* + N*", "times": "3", "values": "as above"}, {"step": "2 CH* → C2H2*", "times": "3/2", "values": "as above"}, {"step": "C2H2* → CHC* + H*", "times": "3/2", "values": "as above"}, {"step": "CHC* → C2* + H*", "times": "3/2", "values": "as above"}, {"step": "CH3CNCH3* + H* → CH3CHNCH3*", "times": "3", "values": "as above"}, {"step": "CH3CHNCH3* → CH3CHNCH3(g)", "times": "3", "values": "as above"}, {"step": "2 H* → H2*", "times": "3", "values": "as above"}, {"step": "H2* → H2(g)", "times": "3", "values": "as above"}, {"step": "Sc* → Sc(s)", "values": "as above"}, {"step": "Al3Sc(s) → ScAl2(s) + Al*", "times": "2", "reaction_energy_eV": {"rev-vdW-DF2": 0.48, "r²SCAN+rVV10": 0.39, "optB88-vdW": 0.41, "RPBE": 0.42}}, {"step": "1/2 Sc(s) + Al* → 1/2 ScAl2(s)", "times": "2", "values": "as above"}]}, "by_thermodynamics": {"about": "Each reactant's most favourable overall reaction by itself or with the film, whatever its rate, among the calculated solids and this network's gases, by rev-vdW-DF2's free energy at 300 °C.", "Sc(Me-amd)3": {"reaction": "16/3 Al3Sc(s) + Sc(Me-amd)3(g) → 4 Al4C3(s) + 1/3 ScH2(s) + 6 ScN(s) + 79/6 H2(g)", "electronic energy, and free energy at 200, 300 and 400 °C with each gas at 1 bar, in eV": {"rev-vdW-DF2": [-13.8, -22.53, -23.66, -24.84], "r²SCAN+rVV10": [-15.39, -24.12, -25.25, -26.43], "optB88-vdW": [-16.66, -25.39, -26.52, -27.7], "RPBE": [-6.73, -15.46, -16.6, -17.77]}, "agreement": "The functionals agree on the sign at 300 °C, where they differ by up to 9.92 eV, or 43% of its mean size."}, "AlH(CH3)2": {"reaction": "5/9 Al3Sc(s) + AlH(CH3)2(g) → 2/3 Al4C3(s) + 5/9 ScH2(s) + 53/18 H2(g)", "electronic energy, and free energy at 200, 300 and 400 °C with each gas at 1 bar, in eV": {"rev-vdW-DF2": [-0.79, -1.8, -1.91, -2.03], "r²SCAN+rVV10": [-0.9, -1.91, -2.02, -2.13], "optB88-vdW": [-1.01, -2.03, -2.14, -2.25], "RPBE": [0.39, -0.63, -0.74, -0.85]}, "agreement": "The functionals agree on the sign at 300 °C, where they differ by up to 1.40 eV, or 82% of its mean size."}}, "decomposition_in_the_gas": {"method": "Single points in Gaussian bases in our DFT code, on PBE0-D3(BJ) structures, for the single steps that a search with the learned potential OrbMol-v2 found likeliest. Saddles have transition-state theory's rates, and bonds that break without one a ceiling, from rejoining at every collision. The rates are for 10 Pa of the vapour in 100 Pa of N2, and are forward ones alone, so less is lost where the products rejoin. Surfaces, chains and routes of several steps aren't counted, and can be far faster. Against 5 measured rates of silanes' and aluminium alkyls' eliminations at high pressure, the rates were off by a mean factor of 18.1 in ωB97M-V, 19.8 in PBE0-D3(BJ) and 86.0 in r²SCAN-D4. As free-energy barriers, in ωB97M-V, 8 differences between them of over 0.2 eV (0.68 on average) were 29% off, and 100% had the right sign. So ωB97M-V missed our pass mark (tenfold, with differences under 50% off and 85% right in sign). No transition metal's rate was checked, nor the slowing at low pressure. These rates aren't in the simulation.", "Sc(Me-amd)3": {"fastest_at_400_°C": "Sc(Me-amd)3 → Sc(CH3NC(CH2)NCH3)(Me-amd) + HMe-amd", "log10 of a ceiling on the calculated channels' forward rate per second at 200, 300 and 400 °C": {"ωB97M-V": [-11.9, -6.5, -2.8], "PBE0-D3(BJ)": [-10.9, -5.7, -2.0], "r²SCAN-D4": [-10.8, -5.7, -2.0], "ωB97M(2)": [-12.3, -6.8, -3.0]}}, "AlH(CH3)2": {"fastest_at_400_°C": "AlH(CH3)2 → AlH(CH3) + CH3", "log10 of a ceiling on the calculated channels' forward rate per second at 200, 300 and 400 °C": {"ωB97M-V": [-20.9, -14.0, -9.5], "PBE0-D3(BJ)": [-19.9, -12.5, -7.8], "r²SCAN-D4": [-18.8, -11.5, -6.9], "ωB97M(2)": [-21.1, -13.9, -9.3], "CCSD(T)": [-20.2, -13.2, -8.7]}, "notes_on_the_results": {"doubts": ["The splitting of Al2H2(CH3)4 or Al3H3(CH3)6 isn't counted as decomposition. In ωB97M-V, under 0.1% of the formula units in 10 Pa are single AlH(CH3)2 at 100 °C, and 99.9% at 400 °C. The total lacks their reactions with each other, and the oligomers' own channels."]}}}}, "simulated_growth": {"about": "Simulated every 25 °C. Growth is the metal's atoms a nm² in the last cycle, and counts from 0.15. It's unlimited, as in chemical vapour deposition, if it's over 30 or if a dose of the precursor by itself still deposits over a quarter as much after 200 to 1,900 s of it, on the shared steps, which lack any traps or routes that this cycle's add. That deposit may then still be changing, by tenfold or more. What one reactant deposits otherwise is named at about that share, and etching is a net loss of the metal. Such rates assume an endless supply of gas. Self-limited growth needn't be saturated, since the cycle may clear the residues that stop a reactant by itself. A window is where growth is self-limited, the metal's share of the deposit is within 9 at.% of the film's, the precursor doesn't go on depositing with its residues, and no foreign solid is named. One is named only if it's favoured at the end of every dose (in unlimited growth, of the precursor's), among the elements and the incomplete set of compounds, nearly all binary, that were calculated. The face also has to hold over one atom a nm² of each of its foreign elements, even if only in whole ligands, so a solid may be favoured within a window too. Of several, the one that gains most for each of its atoms is named, though another may be more stable. All four functionals put every checked deposition from a halide, a carbonyl or RuO4 too far uphill, by about half of its enthalpy's mean size, so a lack of growth, or etching, may be false even where they agree.", "doubt": "As the precursor lands, a ligand already lets go of much of its hold on the metal, so its binding includes that, and its first barriers aren't those of the whole molecule. Whether a search finds such a form is partly chance, and can make similar precursors' binding differ by over 2 eV. The precursor's carbon has no sink in the model's main runs, so any that stays shuts the face, and limits the growth by assumption. A lack of deposition by the precursor alone, or a window's upper end, is therefore no sign that it's stable. In the other limit, if its carbon can also become graphite with no barrier, which may be too easy, the precursor alone first goes on depositing at 625 °C in rev-vdW-DF2. Only bare C atoms and chains become graphite, so any other fragments can jam the face, and delay that by over 100 K. Near or below the simulated amounts of N*, DFT's layers rebuild the face or react, so their saturation is unsure, and a real face may go on reacting.", "rev-vdW-DF2": {"outcomes": {"50 °C": "no growth of Al3Sc, with solid ScN favoured", "75 °C": "no growth of Al3Sc, with solid AlN favoured", "100 °C": "no growth of Al3Sc, with solid AlN favoured; the co-reactant by itself, from the clean face, goes on depositing its own metal", "125 to 300 °C": "the cycles deposit an excess of the co-reactant's metal, with solid AlN favoured; the co-reactant by itself, from the clean face, goes on depositing its own metal", "325 to 650 °C": "the cycles deposit an excess of the co-reactant's metal, with solid C favoured; the co-reactant by itself, from the clean face, goes on depositing its own metal"}, "°C": [100, 150, 200, 250, 300, 350, 400], "Sc in a cycle": [0, 0, 0, 0, 0, 0, 0], "Al in a cycle": [0.65, 25, 670, 9800, 81000, 330000, 600000], "Sc from the precursor alone, with no sink for its carbon": [0, 0.0089, 0, 0, 0, 0, 0], "Sc from the precursor alone, if its residues can form solids, and its carbon graphite, with no barrier": [0, 0.027, 0, 0, 0, 0, 0], "atoms from AlH(CH3)2 alone, in one dose after a long exposure of the clean face": [0.54, 25, 670, 9800, 81000, 330000, 600000], "C left in broken ligands by its first dose": [7.1, 6.7, 7.8, 9.0, 9.0, 9.0, 9.0], "at_100_°C_where_the_cycles_give_no_growth": {"left_on_each_nm2": {"Al*": 14, "Al(CH3)*": 7.0, "CH2*": 2.5, "CH3N*": 1.4}, "most_limiting_step": "None was confirmed. Making CH3* → CH2* + H* ten times faster both ways raises the growth a few cycles later from 0.0012 to 0.0042, the most of 7 tried that pile up no residue, but that gain fades. Over the last 20 of 200 more cycles the mean growth is 2.1e-09 with that haste, and 0.00043 without. No other step was followed so long."}}, "r²SCAN+rVV10": {"outcomes": {"50 to 75 °C": "no growth of Al3Sc, with solid ScN favoured", "100 to 125 °C": "no growth of Al3Sc, with solid AlN favoured", "150 °C": "no growth of Al3Sc, with solid AlN favoured; the co-reactant by itself, from the clean face, goes on depositing its own metal", "175 to 375 °C": "the cycles deposit an excess of the co-reactant's metal, with solid AlN favoured; the co-reactant by itself, from the clean face, goes on depositing its own metal", "400 to 650 °C": "the cycles deposit an excess of the co-reactant's metal, with solid C favoured; the co-reactant by itself, from the clean face, goes on depositing its own metal"}, "°C": [100, 150, 200, 250, 300, 350, 400], "Sc in a cycle": [0, 0, 0, 0, 0, 0, 0], "Al in a cycle": [0, 0.84, 20, 360, 4200, 36000, 220000], "Sc from the precursor alone, with no sink for its carbon": [0, 0, 0.011, 0, 0, 0, 0], "Sc from the precursor alone, if its residues can form solids, and its carbon graphite, with no barrier": [0, 0, 0.01, 0, 0, 0, 0], "atoms from AlH(CH3)2 alone, in one dose after a long exposure of the clean face": [0, 0.59, 20, 360, 4200, 36000, 220000], "C left in broken ligands by its first dose": [7.2, 7.1, 6.7, 8.6, 8.8, 8.7, 8.7], "at_150_°C_where_the_cycles_give_no_growth": {"left_on_each_nm2": {"Al*": 14, "Al(CH3)*": 7.7, "C2H2*": 2.8, "C2*": 2.2}, "most_limiting_step": "None was found within a few cycles, but making Al(CH3)* → Al* + CH3* ten times faster both ways helps later. Over the last 20 of 200 more cycles the mean growth is 6.4e-08 with that haste, and about 0 without. No other step was followed so long."}}, "optB88-vdW": {"outcomes": {"50 to 75 °C": "no growth of Al3Sc, with solid AlN favoured", "100 °C": "no growth of Al3Sc, with solid AlN favoured; the co-reactant by itself, from the clean face, goes on depositing its own metal", "125 to 425 °C": "the cycles deposit an excess of the co-reactant's metal, with solid AlN favoured; the co-reactant by itself, from the clean face, goes on depositing its own metal", "450 to 650 °C": "the cycles deposit an excess of the co-reactant's metal, with solid C favoured; the co-reactant by itself, from the clean face, goes on depositing its own metal"}, "°C": [100, 150, 200, 250, 300, 350, 400], "Sc in a cycle": [0, 0, 0, 0, 0, 0, 0], "Al in a cycle": [0.63, 31, 780, 8600, 38000, 87000, 130000], "Sc from the precursor alone, with no sink for its carbon": [0, 0.0079, 0, 0, 0, 0, 0], "Sc from the precursor alone, if its residues can form solids, and its carbon graphite, with no barrier": [0, 0.019, 0, 0, 0, 0, 0], "atoms from AlH(CH3)2 alone, in one dose after a long exposure of the clean face": [0.61, 31, 780, 8600, 38000, 87000, 130000], "C left in broken ligands by its first dose": [7.0, 6.8, 7.8, 9.2, 9.0, 9.0, 9.0], "at_100_°C_where_the_cycles_give_no_growth": {"left_on_each_nm2": {"Al*": 14, "Al(CH3)*": 6.2, "H*": 1.9, "CH3N*": 1.6}, "most_limiting_step": "Sc(Me-amd)2* → Sc(Me-amd)* + Me-amd*, in the dose and purge of AlH(CH3)2. Its barrier on the bare face is 1.11 eV. Made ten times faster both ways, it raises the growth a few cycles later from 0.00015 to 0.00054, the most of 32 tried that pile up no residue. Over the last 20 of 200 more cycles the mean growth is 0.00065 with that haste, and 0.00014 without."}}, "RPBE": {"outcomes": {"50 to 125 °C": "no growth of Al3Sc", "150 °C": "no growth of Al3Sc, with solid C favoured; the co-reactant by itself, from the clean face, goes on depositing its own metal", "175 to 650 °C": "the cycles deposit an excess of the co-reactant's metal, with solid C favoured; the co-reactant by itself, from the clean face, goes on depositing its own metal"}, "°C": [100, 150, 200, 250, 300, 350, 400], "Sc in a cycle": [0, 0, 0, 0, 0, 0, 0], "Al in a cycle": [0, 0.38, 11, 120, 1000, 2400, 5100], "Sc from the precursor alone, with no sink for its carbon": [0, 0, 0, 0, 0, 0, 0], "Sc from the precursor alone, if its residues can form solids, and its carbon graphite, with no barrier": [0, 0, 0, 0, 0, 0, 0], "atoms from AlH(CH3)2 alone, in one dose after a long exposure of the clean face": [0, 0.26, 11, 120, 1000, 2400, 5100], "C left in broken ligands by its first dose": [0, 0, 0, 0, 0, 0, 0], "at_150_°C_where_the_cycles_give_no_growth": {"left_on_each_nm2": {"Al*": 14, "Al(CH3)*": 6.7, "CH2*": 0.29}}}, "rev-vdW-DF2, if every adsorbate crowds every other": {"50 to 75 °C": "no growth of Al3Sc, with solid AlN favoured", "100 to 150 °C": "no growth of Al3Sc, with solid AlN favoured; the co-reactant by itself, from the clean face, goes on depositing its own metal", "175 to 450 °C": "the cycles deposit an excess of the co-reactant's metal, with solid AlN favoured; the co-reactant by itself, from the clean face, goes on depositing its own metal", "475 to 650 °C": "the cycles deposit an excess of the co-reactant's metal, with solid C favoured; the co-reactant by itself, from the clean face, goes on depositing its own metal"}}, "one_simulated_cycle": {"about": "Cycle 100 of rev-vdW-DF2's simulation at 400 °C, on each nm². Only the largest amounts are given.", "doses": [{"dose": "Sc(Me-amd)3", "gases_given_off_less_taken_up": {"H2(g)": 0.023, "CH3(g)": 0.014, "Al(CH3)3(g)": 0.0059}, "left_after_its_purge": {"Al*": 14, "C2*": 6.5, "C*": 0.53, "N*": 0.12, "Al(CH3)*": 0.12}, "change_in_solids": {"Al(s)": 0.044}}, {"dose": "AlH(CH3)2", "gases_given_off_less_taken_up": {"AlH(CH3)2(g)": -1800000, "Al(CH3)3(g)": 1200000, "H2(g)": 900000, "[AlH(CH3)2]2(g)": -5800, "C2H2(g)": 4000, "C2H4(g)": 670, "CH3(g)": 220}, "left_after_its_purge": {"Al*": 14, "C2*": 6.5, "C*": 0.57, "Al(CH3)*": 0.17, "N*": 0.12}, "change_in_solids": {"Al(s)": 600000}}]}, "simulated_window_up_to_400_°C": {"rev-vdW-DF2": "none", "r²SCAN+rVV10": "none", "optB88-vdW": "none", "RPBE": "none", "agreement": "No functional has one.", "rev-vdW-DF2, if every adsorbate crowds every other": "none"}}